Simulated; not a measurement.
{"formula": "Sc4Ir3Ga", "space_group": "P4/mmm", "property": "electric field gradients and quadrupole couplings", "method": {"name": "r²SCAN", "program": "our DFT code", "known_error": "In our tests on 74 crystals, none a known magnet or with a U, 83 quadrupole couplings lay typically 10% from the measured ones, but small ones can be far off, and in four salts with nearly degenerate d orbitals Fe's Mössbauer splittings were mostly 1.6 to 3 times too large."}, "notes": ["The gradients are for atoms at rest. Vzz is the tensor's principal value of largest size. A coupling is the size of eQVzz/h, for the isotope's tabulated quadrupole moment Q (Stone, IAEA, INDC(NDS)-0833, 2021). A site's number counts its element's sites in the structure's order. The gradients are calculated with harder PAW data than usual, which can change the gradients at elements other than Ir by about a tenth.", "Spin–orbit coupling is left out, which can move the gradients at and beside Ir. In our tests it moved some heavy elements' by next to nothing, and Bi's in Bi₂Se₃ by over half."], "caution": "Some of these results are doubtful; see the notes after them.", "structure": {"cell": {"a": 4.602, "c": 6.436}, "sites": [["Sc", "4i", 0, 0.5, 0.2455], ["Ir", "1a", 0, 0, 0], ["Ir", "1b", 0, 0, 0.5], ["Ir", "1c", 0.5, 0.5, 0], ["Ga", "1d", 0.5, 0.5, 0.5]], "relaxed_in": "r²SCAN", "starting_structure": "a calculated one from the Alexandria database"}, "values": {"sites": {"Sc": {"Vzz_1e21_V_per_m2": 1.54, "asymmetry": 0.98, "isotope": "45Sc", "quadrupole_coupling_size_MHz": 8.22, "highest_NQR_line_MHz": 1.58}, "Ga": {"Vzz_1e21_V_per_m2": 0.11, "asymmetry": 0.0, "isotope": "69Ga", "quadrupole_coupling_size_MHz": 0.454, "highest_NQR_line_MHz": 0.227}}}, "ground_state": {"method": "r²SCAN", "program": "our DFT code", "energy_above_hull_meV_per_atom": 27, "magnetic_order": "ferromagnetic", "kind_of_order_is_decided_in_this_method": false}, "notes_on_the_results": {"notes": ["The run for the nuclei lost most of the crystal's weak moments, so its values aren't those of the magnetic state.", "At Ir1, a coarser mesh of k-points changes the gradient by 7%.", "By Löwdin's projections, Ir1's d orbitals hold 8.11 electrons, and dxy + dx²−y² − (dxz + dyz)/2 − dz² is +0.02, with z along the axis of Vzz; Ir2's d orbitals hold 8.07 electrons, and dxy + dx²−y² − (dxz + dyz)/2 − dz² is +0.07, with z along the axis of Vzz; Ir3's d orbitals hold 8.08 electrons, and dxy + dx²−y² − (dxz + dyz)/2 − dz² is 0.00, with z along the axis of Vzz. These counts move charge from anions to cations, so they compare only between sites with like neighbours, and to about 0.03 electron. A positive imbalance makes Vzz more positive, but uneven p orbitals, which aren't counted, often outweigh it.", "The gradient at Ir1, Ir2 and Ir3 is less sure than the known error says. In our repeats of gradients over 0.3 × 10²¹ V/m² that passed our other checks, our DFT code's and VASP's sizes differed by over a quarter at 17 of 48 sites of Ni and 12 of 44 of Ir, against 4% of all others.", "At Sc and Ga, a coarser mesh of k-points may change the gradient by up to a quarter, or by 0.04 × 10²¹ V/m² where it is small.", "Where the asymmetry is near 1, Vzz's sign and axis say little.", "The remaining notes are on the crystal's structure and ground state.", "The magnetic order is undecided, since the lowest states are too close to rank with confidence. DFT often gives a metal weak moments that the real one lacks, so this one's may not be real."]}, "run_times": {"this_property": ["Our DFT code, r²SCAN single point with electric field gradients, 2 runs (8 atoms, spin-polarised, 800 eV cutoff): 2.1 min (1,372 k-points) and 5.3 min (2,916 k-points) on 16 vCPUs (AMD EPYC).", "Our DFT code, r²SCAN single point (8 atoms, 640 k-points, spin-polarised): 64 s on 4 vCPUs (AMD EPYC).", "Together these used 2.0 vCPU-hours."]}}